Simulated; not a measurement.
{"material": "amorphous Tb₀.₈Mg₀.₂O₁.₄ on GaN", "family": "amorphous insulators on GaN and silicon carbide", "design": {"channel": "GaN", "host": "Tb", "guest": "Mg", "share": 0.2, "nitrogen": 0}, "what": "one periodic stack of amorphous Tb₀.₈Mg₀.₂O₁.₄ and GaN(0001), with two interfaces", "formula": "Ga120Mg9Tb36H18N120O72", "method": "Quenched from the melt with the learned potential PET-MAD, and partly relaxed in r²SCAN (our DFT code) with the channel's inner planes held. The barriers use this stack's line-up, HSE06 edges for the channel, and dielectric-dependent PBE0 edges for the vibrating glass. The channel is two mirrored halves, whose backs are capped with hydrogen and face each other across a gap.", "check_against_measurements": {"summary": "Barriers for holes were compared with 18 photoemission values from three groups, mostly of simple oxides on GaN. A change of insulator within one group's values was 0.63 eV off, against 1.03 eV for predicting no change, but among the metal oxides alone it was hardly better than predicting no change. Barriers for electrons failed the same check (1.6 eV off, no better than no change), and oxynitrides, the interface's own dipole and the other properties are unchecked.", "properties": {"barrier for holes": {"bar": "missed, with an error in a change of 0.63 eV, where 0.5 was allowed and predicting no change gives 1.03", "least_change_taken_as_resolved": "0.65 eV"}}, "failed": {"barrier for electrons": "an error in a change of 1.63 eV, against a bar of 0.50 and 1.60 for predicting no change"}}, "known_limit": "Against 12 measured cases on GaN and SiC, ten of this method's conduction edges were within about 0.8 eV, as often high as low. MgO's was about 3 eV too low, and that of an oxide of Al and Ti 1.5 eV too high. So a change in the barrier for electrons between insulators was no better than predicting none. Where our DFT code holds a lanthanide's 4f shell in the core, it uses pslibrary's PAW files with an added f projector. That projector was set by agreement with VASP, so a repeat in VASP isn't wholly independent.", "caveats": ["The learned potential treated Tb as Y. DFT has Tb with its 4f shell in the core, so the edges leave out any 4f levels.", "By our own rule, a cell is partly crystallised if its cations' strongest Bragg peak is over half a perfect crystal's. Glassy ones have 0.15 to 0.4 of it, and some lie between.", "The hybrid's gaps of these glasses can miss those of real films by about 2 eV either way. Silica's is 9.9 eV against a measured 8.9 (Afanas'ev and Stesmans, 2000), and MgO's barriers on GaN are 2.3 eV for holes and 0.1 for electrons, against a measured 1.2 and 2.8 (Supardan and colleagues, 2019)."], "quench_ps": 13.8, "partly_crystallised": false, "strongest_bragg_peak_of_the_cations": 0.267, "barriers_ev": {"electrons": 1.834, "holes": 0.462}, "r2scan_gap_at_one_k_point_ev": 1.904, "largest_force_left_ev_angstrom": 0.054, "structure_from_learned_potential": {"lattice_angstrom": [[9.567, 5.524, 0.0], [-9.567, 5.524, 0.0], [0.0, 0.0, 47.871]], "sites_fractional": [["Ga", 0.987, 0.4874, 0.5891], ["Ga", 0.1636, 0.8317, 0.5797], ["Ga", 0.0, 0.0066, 0.5877], ["Ga", 0.1665, 0.3358, 0.5789], ["Ga", 0.3269, 0.6686, 0.59], ["Ga", 0.3306, 0.1682, 0.5883], ["Ga", 0.4994, 0.4995, 0.5894], ["Ga", 0.6542, 0.8253, 0.5859], ["Ga", 0.5015, 0.0038, 0.5871], ["Ga", 0.6677, 0.3423, 0.585], ["Ga", 0.8293, 0.6685, 0.5875], ["Ga", 0.8325, 0.1645, 0.5774], ["N", 0.1567, 0.6593, 0.574], ["N", 0.3322, 0.001, 0.5731], ["N", 0.1659, 0.1682, 0.5722], ["N", 0.3331, 0.5049, 0.5742], ["N", 0.4906, 0.8327, 0.5729], ["N", 0.495, 0.3311, 0.573], ["N", 0.6614, 0.6637, 0.5723], ["N", 0.8278, 0.9943, 0.5723], ["N", 0.6674, 0.1707, 0.5722], ["N", 0.8374, 0.5072, 0.5721], ["N", 0.9991, 0.8392, 0.5734], ["N", 0.9989, 0.3317, 0.5701], ["Ga", 0.1657, 0.6637, 0.5322], ["Ga", 0.3348, 0.0018, 0.5317], ["Ga", 0.167, 0.1651, 0.5313], ["Ga", 0.3369, 0.5036, 0.5322], ["Ga", 0.4985, 0.8331, 0.5325], ["Ga", 0.499, 0.3337, 0.5325], ["Ga", 0.6658, 0.6655, 0.5323], ["Ga", 0.8324, 0.9966, 0.5311], ["Ga", 0.6645, 0.1673, 0.5309], ["Ga", 0.8347, 0.5018, 0.5321], ["Ga", 0.9977, 0.8332, 0.5318], ["Ga", 0.0004, 0.3351, 0.5295], ["N", 0.0, 0.5, 0.5185], ["N", 0.1667, 0.8333, 0.5185], ["N", 0.0, 0.0, 0.5185], ["N", 0.1667, 0.3333, 0.5185], ["N", 0.3333, 0.6667, 0.5185], ["N", 0.3333, 0.1667, 0.5185], ["N", 0.5, 0.5, 0.5185], ["N", 0.6667, 0.8333, 0.5185], ["N", 0.5, 0.0, 0.5185], ["N", 0.6667, 0.3333, 0.5185], ["N", 0.8333, 0.6667, 0.5185], ["N", 0.8333, 0.1667, 0.5185], ["Ga", 0.0, 0.5, 0.4776], ["Ga", 0.1667, 0.8333, 0.4776], ["Ga", 0.0, 0.0, 0.4776], ["Ga", 0.1667, 0.3333, 0.4776], ["Ga", 0.3333, 0.6667, 0.4776], ["Ga", 0.3333, 0.1667, 0.4776], ["Ga", 0.5, 0.5, 0.4776], ["Ga", 0.6667, 0.8333, 0.4776], ["Ga", 0.5, 0.0, 0.4776], ["Ga", 0.6667, 0.3333, 0.4776], ["Ga", 0.8333, 0.6667, 0.4776], ["Ga", 0.8333, 0.1667, 0.4776], ["N", 0.1667, 0.6667, 0.4642], ["N", 0.3333, 1.0, 0.4642], ["N", 0.1667, 0.1667, 0.4642], ["N", 0.3333, 0.5, 0.4642], ["N", 0.5, 0.8333, 0.4642], ["N", 0.5, 0.3333, 0.4642], ["N", 0.6667, 0.6667, 0.4642], ["N", 0.8333, 1.0, 0.4642], ["N", 0.6667, 0.1667, 0.4642], ["N", 0.8333, 0.5, 0.4642], ["N", 0.0, 0.8333, 0.4642], ["N", 1.0, 0.3333, 0.4642], ["Ga", 0.1667, 0.6667, 0.4233], ["Ga", 0.3333, 1.0, 0.4233], ["Ga", 0.1667, 0.1667, 0.4233], ["Ga", 0.3333, 0.5, 0.4233], ["Ga", 0.5, 0.8333, 0.4233], ["Ga", 0.5, 0.3333, 0.4233], ["Ga", 0.6667, 0.6667, 0.4233], ["Ga", 0.8333, 1.0, 0.4233], ["Ga", 0.6667, 0.1667, 0.4233], ["Ga", 0.8333, 0.5, 0.4233], ["Ga", 0.0, 0.8333, 0.4233], ["Ga", 1.0, 0.3333, 0.4233], ["N", 0.0, 0.5, 0.41], ["N", 0.1667, 0.8333, 0.41], ["N", 0.0, 0.0, 0.41], ["N", 0.1667, 0.3333, 0.41], ["N", 0.3333, 0.6667, 0.41], ["N", 0.3333, 0.1667, 0.41], ["N", 0.5, 0.5, 0.41], ["N", 0.6667, 0.8333, 0.41], ["N", 0.5, 0.0, 0.41], ["N", 0.6667, 0.3333, 0.41], ["N", 0.8333, 0.6667, 0.41], ["N", 0.8333, 0.1667, 0.41], ["Ga", 0.0, 0.5, 0.3691], ["Ga", 0.1667, 0.8333, 0.3691], ["Ga", 0.0, 0.0, 0.3691], ["Ga", 0.1667, 0.3333, 0.3691], ["Ga", 0.3333, 0.6667, 0.3691], ["Ga", 0.3333, 0.1667, 0.3691], ["Ga", 0.5, 0.5, 0.3691], ["Ga", 0.6667, 0.8333, 0.3691], ["Ga", 0.5, 0.0, 0.3691], ["Ga", 0.6667, 0.3333, 0.3691], ["Ga", 0.8333, 0.6667, 0.3691], ["Ga", 0.8333, 0.1667, 0.3691], ["N", 0.1667, 0.6667, 0.3557], ["N", 0.3333, 1.0, 0.3557], ["N", 0.1667, 0.1667, 0.3557], ["N", 0.3333, 0.5, 0.3557], ["N", 0.5, 0.8333, 0.3557], ["N", 0.5, 0.3333, 0.3557], ["N", 0.6667, 0.6667, 0.3557], ["N", 0.8333, 1.0, 0.3557], ["N", 0.6667, 0.1667, 0.3557], ["N", 0.8333, 0.5, 0.3557], ["N", 0.0, 0.8333, 0.3557], ["N", 1.0, 0.3333, 0.3557], ["H", 0.3333, 1.0, 0.3344], ["H", 0.1667, 0.1667, 0.3344], ["H", 0.3333, 0.5, 0.3344], ["H", 0.5, 0.8333, 0.3344], ["H", 0.6667, 0.6667, 0.3344], ["H", 0.6667, 0.1667, 0.3344], ["H", 0.8333, 0.5, 0.3344], ["H", 0.0, 0.8333, 0.3344], ["H", 1.0, 0.3333, 0.3344], ["Ga", 0.002, 0.5027, 0.0025], ["Ga", 0.1687, 0.8313, 0.9976], ["Ga", 0.0033, 0.9987, 0.0024], ["Ga", 0.1688, 0.3427, 0.9998], ["Ga", 0.3421, 0.6676, 0.9986], ["Ga", 0.3284, 0.1658, 0.9979], ["Ga", 0.4999, 0.4993, 0.0006], ["Ga", 0.6711, 0.8313, 0.999], ["Ga", 0.5005, 0.0001, 0.9957], ["Ga", 0.6671, 0.3315, 0.9996], ["Ga", 0.8332, 0.6627, 0.0096], ["Ga", 0.8389, 0.1649, 0.9998], ["N", 0.1743, 0.6695, 0.0131], ["N", 0.334, 0.0006, 0.0114], ["N", 0.1673, 0.1709, 0.0133], ["N", 0.337, 0.5024, 0.0142], ["N", 0.5065, 0.8373, 0.0119], ["N", 0.4987, 0.3299, 0.0126], ["N", 0.6673, 0.6662, 0.0146], ["N", 0.8347, 0.9971, 0.0136], ["N", 0.6682, 0.1641, 0.0118], ["N", 0.8303, 0.4952, 0.0155], ["N", 0.0032, 0.8296, 0.0141], ["N", 0.9986, 0.3337, 0.0143], ["Ga", 0.169, 0.6681, 0.0538], ["Ga", 0.3344, 0.0006, 0.0528], ["Ga", 0.1683, 0.1686, 0.054], ["Ga", 0.3332, 0.5006, 0.0544], ["Ga", 0.5005, 0.8345, 0.0531], ["Ga", 0.4995, 0.3323, 0.0536], ["Ga", 0.6643, 0.6669, 0.0556], ["Ga", 0.8329, 0.9997, 0.0543], ["Ga", 0.6663, 0.1653, 0.0532], ["Ga", 0.8326, 0.4967, 0.056], ["Ga", 0.0032, 0.8349, 0.0555], ["Ga", 0.9999, 0.3325, 0.0546], ["N", 0.0, 0.5, 0.0676], ["N", 0.1667, 0.8333, 0.0676], ["N", 0.0, 0.0, 0.0676], ["N", 0.1667, 0.3333, 0.0676], ["N", 0.3333, 0.6667, 0.0676], ["N", 0.3333, 0.1667, 0.0676], ["N", 0.5, 0.5, 0.0676], ["N", 0.6667, 0.8333, 0.0676], ["N", 0.5, 0.0, 0.0676], ["N", 0.6667, 0.3333, 0.0676], ["N", 0.8333, 0.6667, 0.0676], ["N", 0.8333, 0.1667, 0.0676], ["Ga", 0.0, 0.5, 0.1085], ["Ga", 0.1667, 0.8333, 0.1085], ["Ga", 0.0, 0.0, 0.1085], ["Ga", 0.1667, 0.3333, 0.1085], ["Ga", 0.3333, 0.6667, 0.1085], ["Ga", 0.3333, 0.1667, 0.1085], ["Ga", 0.5, 0.5, 0.1085], ["Ga", 0.6667, 0.8333, 0.1085], ["Ga", 0.5, 0.0, 0.1085], ["Ga", 0.6667, 0.3333, 0.1085], ["Ga", 0.8333, 0.6667, 0.1085], ["Ga", 0.8333, 0.1667, 0.1085], ["N", 0.1667, 0.6667, 0.1219], ["N", 0.3333, 1.0, 0.1219], ["N", 0.1667, 0.1667, 0.1219], ["N", 0.3333, 0.5, 0.1219], ["N", 0.5, 0.8333, 0.1219], ["N", 0.5, 0.3333, 0.1219], ["N", 0.6667, 0.6667, 0.1219], ["N", 0.8333, 1.0, 0.1219], ["N", 0.6667, 0.1667, 0.1219], ["N", 0.8333, 0.5, 0.1219], ["N", 0.0, 0.8333, 0.1219], ["N", 1.0, 0.3333, 0.1219], ["Ga", 0.1667, 0.6667, 0.1628], ["Ga", 0.3333, 1.0, 0.1628], ["Ga", 0.1667, 0.1667, 0.1628], ["Ga", 0.3333, 0.5, 0.1628], ["Ga", 0.5, 0.8333, 0.1628], ["Ga", 0.5, 0.3333, 0.1628], ["Ga", 0.6667, 0.6667, 0.1628], ["Ga", 0.8333, 1.0, 0.1628], ["Ga", 0.6667, 0.1667, 0.1628], ["Ga", 0.8333, 0.5, 0.1628], ["Ga", 0.0, 0.8333, 0.1628], ["Ga", 1.0, 0.3333, 0.1628], ["N", 0.0, 0.5, 0.1761], ["N", 0.1667, 0.8333, 0.1761], ["N", 0.0, 0.0, 0.1761], ["N", 0.1667, 0.3333, 0.1761], ["N", 0.3333, 0.6667, 0.1761], ["N", 0.3333, 0.1667, 0.1761], ["N", 0.5, 0.5, 0.1761], ["N", 0.6667, 0.8333, 0.1761], ["N", 0.5, 0.0, 0.1761], ["N", 0.6667, 0.3333, 0.1761], ["N", 0.8333, 0.6667, 0.1761], ["N", 0.8333, 0.1667, 0.1761], ["Ga", 0.0, 0.5, 0.217], ["Ga", 0.1667, 0.8333, 0.217], ["Ga", 0.0, 0.0, 0.217], ["Ga", 0.1667, 0.3333, 0.217], ["Ga", 0.3333, 0.6667, 0.217], ["Ga", 0.3333, 0.1667, 0.217], ["Ga", 0.5, 0.5, 0.217], ["Ga", 0.6667, 0.8333, 0.217], ["Ga", 0.5, 0.0, 0.217], ["Ga", 0.6667, 0.3333, 0.217], ["Ga", 0.8333, 0.6667, 0.217], ["Ga", 0.8333, 0.1667, 0.217], ["N", 0.1667, 0.6667, 0.2304], ["N", 0.3333, 1.0, 0.2304], ["N", 0.1667, 0.1667, 0.2304], ["N", 0.3333, 0.5, 0.2304], ["N", 0.5, 0.8333, 0.2304], ["N", 0.5, 0.3333, 0.2304], ["N", 0.6667, 0.6667, 0.2304], ["N", 0.8333, 1.0, 0.2304], ["N", 0.6667, 0.1667, 0.2304], ["N", 0.8333, 0.5, 0.2304], ["N", 0.0, 0.8333, 0.2304], ["N", 1.0, 0.3333, 0.2304], ["H", 0.3333, 1.0, 0.2517], ["H", 0.1667, 0.1667, 0.2517], ["H", 0.3333, 0.5, 0.2517], ["H", 0.5, 0.8333, 0.2517], ["H", 0.6667, 0.6667, 0.2517], ["H", 0.6667, 0.1667, 0.2517], ["H", 0.8333, 0.5, 0.2517], ["H", 0.0, 0.8333, 0.2517], ["H", 1.0, 0.3333, 0.2517], ["Mg", 0.1293, 0.5107, 0.6489], ["Tb", 0.6651, 0.5043, 0.6503], ["Tb", 0.6689, 0.2465, 0.7599], ["O", 0.5843, 0.2555, 0.6669], ["Tb", 0.8737, 0.8173, 0.9391], ["O", 0.3868, 0.1649, 0.7477], ["Tb", 0.8718, 0.599, 0.7732], ["Tb", 0.705, 0.6024, 0.8778], ["Tb", 0.8147, 0.087, 0.7024], ["Tb", 0.135, 0.4031, 0.7642], ["O", 0.6625, 0.3954, 0.8671], ["O", 0.6766, 0.3529, 0.7224], ["O", 0.9721, 0.4051, 0.6229], ["O", 0.9692, 0.0139, 0.6848], ["O", 0.8312, 0.8123, 0.852], ["O", 0.1123, 0.7712, 0.847], ["Tb", 0.2371, 0.7635, 0.7024], ["O", 0.2134, 0.3258, 0.8471], ["O", 0.5174, 0.4974, 0.9051], ["O", 0.167, 0.8265, 0.9591], ["O", 0.7255, 0.171, 0.9103], ["O", 0.8698, 0.2871, 0.6851], ["O", 0.9547, 0.674, 0.7292], ["O", 0.0679, 0.9847, 0.7468], ["Tb", 0.3316, 0.5302, 0.8268], ["O", 0.3391, 0.9195, 0.807], ["Tb", 0.2896, 0.9958, 0.8468], ["O", 0.9802, 0.2068, 0.7847], ["Tb", 0.5391, 0.8328, 0.7437], ["O", 0.2971, 0.1541, 0.6884], ["O", 0.2605, 0.5766, 0.8662], ["O", 0.1968, 0.3847, 0.6652], ["O", 0.1581, 0.3625, 0.9624], ["Tb", 0.1622, 0.1753, 0.6574], ["Tb", 0.4459, 0.4036, 0.756], ["O", 0.3422, 0.8572, 0.7427], ["Tb", 0.5103, 0.348, 0.9393], ["O", 0.1002, 0.0197, 0.827], ["Tb", 0.4929, 0.15, 0.7057], ["O", 0.8886, 0.9848, 0.9143], ["O", 0.1525, 0.9712, 0.888], ["Mg", 0.5037, 0.6495, 0.9391], ["O", 0.2567, 0.7986, 0.9054], ["Mg", 0.2207, 0.2167, 0.8165], ["O", 0.3001, 0.6723, 0.6273], ["O", 0.0695, 0.7614, 0.7891], ["O", 0.8888, 0.2635, 0.8542], ["Mg", 0.4125, 0.1014, 0.6486], ["O", 0.6896, 0.8144, 0.9603], ["O", 0.0282, 0.4647, 0.9121], ["Mg", 0.0763, 0.7627, 0.8868], ["Mg", 0.1699, 0.7069, 0.8143], ["Mg", 0.2111, 0.1408, 0.7248], ["O", 0.7548, 0.7005, 0.6793], ["Tb", 0.8559, 0.3402, 0.9403], ["O", 0.48, 0.7666, 0.8323], ["Tb", 0.4835, 0.8472, 0.6521], ["O", 0.8956, 0.397, 0.762], ["O", 0.6314, 0.8204, 0.6232], ["O", 0.0171, 0.9819, 0.9646], ["O", 0.1484, 0.5224, 0.8044], ["O", 0.4304, 0.1908, 0.9042], ["Mg", 0.5342, 0.9661, 0.8151], ["O", 0.2363, 0.3231, 0.7329], ["Tb", 0.2419, 0.9397, 0.7681], ["Tb", 0.9276, 0.4715, 0.7116], ["O", 0.3176, 0.172, 0.9587], ["O", 0.4105, 0.7279, 0.693], ["Tb", 0.3724, 0.3147, 0.8772], ["O", 0.5228, 0.0376, 0.6246], ["Tb", 0.8952, 0.8217, 0.7127], ["O", 0.5541, 0.7925, 0.9085], ["O", 0.833, 0.7783, 0.7915], ["O", 0.4678, 0.6017, 0.7415], ["Tb", 0.08, 0.1729, 0.9414], ["O", 0.9933, 0.0401, 0.6246], ["O", 0.5189, 0.5157, 0.9631], ["O", 0.7737, 0.9079, 0.7334], ["O", 0.8897, 0.6935, 0.9051], ["O", 0.9848, 0.5242, 0.9656], ["O", 0.857, 0.1588, 0.9608], ["Tb", 0.904, 0.3394, 0.8114], ["O", 0.296, 0.1429, 0.6253], ["Tb", 0.6748, 0.2049, 0.8702], ["O", 0.1493, 0.2343, 0.8984], ["Tb", 0.3211, 0.9967, 0.9308], ["O", 0.8232, 0.6911, 0.6247], ["Tb", 0.75, 0.2328, 0.6464], ["O", 0.6342, 0.071, 0.7296], ["O", 0.6793, 0.3452, 0.961], ["Tb", 0.8935, 0.9868, 0.7725], ["Tb", 0.6762, 0.9831, 0.9338], ["O", 0.6614, 0.1992, 0.8092], ["O", 0.5013, 0.0027, 0.9566], ["O", 0.3094, 0.381, 0.7906], ["O", 0.3906, 0.2212, 0.8363], ["Mg", 0.9812, 0.8097, 0.8223], ["Tb", 0.4155, 0.7864, 0.8768], ["O", 0.7076, 0.0067, 0.6649], ["Tb", 0.1715, 0.6369, 0.9405], ["O", 0.6514, 0.9103, 0.7873], ["Tb", 0.8154, 0.8697, 0.6481], ["O", 0.1496, 0.5268, 0.7264], ["Tb", 0.002, 0.0174, 0.8731], ["O", 0.5556, 0.5486, 0.837], ["O", 0.0727, 0.6016, 0.6776], ["O", 0.6332, 0.4304, 0.7769], ["O", 0.3599, 0.6705, 0.9603], ["O", 0.495, 0.0026, 0.858], ["O", 0.3785, 0.9515, 0.6763], ["Tb", 0.6701, 0.7634, 0.8197], ["O", 0.8477, 0.5034, 0.8156], ["Tb", 0.0864, 0.3784, 0.8777], ["Tb", 0.6122, 0.381, 0.8213], ["Tb", 0.3048, 0.5029, 0.7032], ["O", 0.7058, 0.3736, 0.6214], ["O", 0.4994, 0.4847, 0.6266]]}, "structure_after_r2scan": {"lattice_angstrom": [[9.567, 5.524, 0.0], [-9.567, 5.524, 0.0], [0.0, 0.0, 47.871]], "sites_fractional": [["Ga", 0.9869, 0.4862, 0.5887], ["Ga", 0.1638, 0.8313, 0.5803], ["Ga", 0.9998, 0.0059, 0.5877], ["Ga", 0.1664, 0.3355, 0.5798], ["Ga", 0.3274, 0.6682, 0.5901], ["Ga", 0.3303, 0.1673, 0.5883], ["Ga", 0.5, 0.4995, 0.5896], ["Ga", 0.6545, 0.8254, 0.5862], ["Ga", 0.5014, 0.0034, 0.5874], ["Ga", 0.6681, 0.342, 0.5852], ["Ga", 0.8295, 0.6678, 0.5877], ["Ga", 0.8344, 0.1657, 0.5785], ["N", 0.1571, 0.6592, 0.574], ["N", 0.3323, 0.0005, 0.5732], ["N", 0.1658, 0.1681, 0.5723], ["N", 0.3335, 0.5045, 0.5743], ["N", 0.4909, 0.8328, 0.573], ["N", 0.4954, 0.3309, 0.5731], ["N", 0.662, 0.6639, 0.5724], ["N", 0.8279, 0.9948, 0.5724], ["N", 0.6682, 0.1705, 0.5725], ["N", 0.8375, 0.507, 0.572], ["N", 0.9994, 0.8386, 0.5735], ["N", 0.9999, 0.3318, 0.5698], ["Ga", 0.1656, 0.6638, 0.5325], ["Ga", 0.3348, 0.0016, 0.532], ["Ga", 0.167, 0.1655, 0.5316], ["Ga", 0.3366, 0.5033, 0.5325], ["Ga", 0.4984, 0.8331, 0.5327], ["Ga", 0.4991, 0.3337, 0.5327], ["Ga", 0.6658, 0.6655, 0.5325], ["Ga", 0.8322, 0.997, 0.5315], ["Ga", 0.665, 0.1673, 0.5314], ["Ga", 0.8347, 0.5019, 0.5322], ["Ga", 0.9978, 0.8331, 0.5321], ["Ga", 0.0005, 0.3348, 0.5297], ["N", 0.0, 0.5, 0.5185], ["N", 0.1667, 0.8333, 0.5185], ["N", 0.0, 0.0, 0.5185], ["N", 0.1667, 0.3333, 0.5185], ["N", 0.3333, 0.6667, 0.5185], ["N", 0.3333, 0.1667, 0.5185], ["N", 0.5, 0.5, 0.5185], ["N", 0.6667, 0.8333, 0.5185], ["N", 0.5, 0.0, 0.5185], ["N", 0.6667, 0.3333, 0.5185], ["N", 0.8333, 0.6667, 0.5185], ["N", 0.8333, 0.1667, 0.5185], ["Ga", 0.0, 0.5, 0.4776], ["Ga", 0.1667, 0.8333, 0.4776], ["Ga", 0.0, 0.0, 0.4776], ["Ga", 0.1667, 0.3333, 0.4776], ["Ga", 0.3333, 0.6667, 0.4776], ["Ga", 0.3333, 0.1667, 0.4776], ["Ga", 0.5, 0.5, 0.4776], ["Ga", 0.6667, 0.8333, 0.4776], ["Ga", 0.5, 0.0, 0.4776], ["Ga", 0.6667, 0.3333, 0.4776], ["Ga", 0.8333, 0.6667, 0.4776], ["Ga", 0.8333, 0.1667, 0.4776], ["N", 0.1667, 0.6667, 0.4642], ["N", 0.3333, 1.0, 0.4642], ["N", 0.1667, 0.1667, 0.4642], ["N", 0.3333, 0.5, 0.4642], ["N", 0.5, 0.8333, 0.4642], ["N", 0.5, 0.3333, 0.4642], ["N", 0.6667, 0.6667, 0.4642], ["N", 0.8333, 1.0, 0.4642], ["N", 0.6667, 0.1667, 0.4642], ["N", 0.8333, 0.5, 0.4642], ["N", 0.0, 0.8333, 0.4642], ["N", 1.0, 0.3333, 0.4642], ["Ga", 0.1667, 0.6667, 0.4233], ["Ga", 0.3333, 1.0, 0.4233], ["Ga", 0.1667, 0.1667, 0.4233], ["Ga", 0.3333, 0.5, 0.4233], ["Ga", 0.5, 0.8333, 0.4233], ["Ga", 0.5, 0.3333, 0.4233], ["Ga", 0.6667, 0.6667, 0.4233], ["Ga", 0.8333, 1.0, 0.4233], ["Ga", 0.6667, 0.1667, 0.4233], ["Ga", 0.8333, 0.5, 0.4233], ["Ga", 0.0, 0.8333, 0.4233], ["Ga", 1.0, 0.3333, 0.4233], ["N", 0.0, 0.5, 0.41], ["N", 0.1667, 0.8333, 0.41], ["N", 0.0, 0.0, 0.41], ["N", 0.1667, 0.3333, 0.41], ["N", 0.3333, 0.6667, 0.41], ["N", 0.3333, 0.1667, 0.41], ["N", 0.5, 0.5, 0.41], ["N", 0.6667, 0.8333, 0.41], ["N", 0.5, 0.0, 0.41], ["N", 0.6667, 0.3333, 0.41], ["N", 0.8333, 0.6667, 0.41], ["N", 0.8333, 0.1667, 0.41], ["Ga", 0.0, 0.5, 0.3691], ["Ga", 0.1667, 0.8333, 0.3691], ["Ga", 0.0, 0.0, 0.3691], ["Ga", 0.1667, 0.3333, 0.3691], ["Ga", 0.3333, 0.6667, 0.3691], ["Ga", 0.3333, 0.1667, 0.3691], ["Ga", 0.5, 0.5, 0.3691], ["Ga", 0.6667, 0.8333, 0.3691], ["Ga", 0.5, 0.0, 0.3691], ["Ga", 0.6667, 0.3333, 0.3691], ["Ga", 0.8333, 0.6667, 0.3691], ["Ga", 0.8333, 0.1667, 0.3691], ["N", 0.1667, 0.6667, 0.3557], ["N", 0.3333, 1.0, 0.3557], ["N", 0.1667, 0.1667, 0.3557], ["N", 0.3333, 0.5, 0.3557], ["N", 0.5, 0.8333, 0.3557], ["N", 0.5, 0.3333, 0.3557], ["N", 0.6667, 0.6667, 0.3557], ["N", 0.8333, 1.0, 0.3557], ["N", 0.6667, 0.1667, 0.3557], ["N", 0.8333, 0.5, 0.3557], ["N", 0.0, 0.8333, 0.3557], ["N", 1.0, 0.3333, 0.3557], ["H", 0.3333, 1.0, 0.3344], ["H", 0.1667, 0.1667, 0.3344], ["H", 0.3333, 0.5, 0.3344], ["H", 0.5, 0.8333, 0.3344], ["H", 0.6667, 0.6667, 0.3344], ["H", 0.6667, 0.1667, 0.3344], ["H", 0.8333, 0.5, 0.3344], ["H", 0.0, 0.8333, 0.3344], ["H", 1.0, 0.3333, 0.3344], ["Ga", 0.0033, 0.5038, 0.0026], ["Ga", 0.1698, 0.8315, 0.9977], ["Ga", 0.0049, 0.9997, 0.0022], ["Ga", 0.1695, 0.3445, 0.9998], ["Ga", 0.3449, 0.6686, 0.9988], ["Ga", 0.3298, 0.1667, 0.998], ["Ga", 0.5011, 0.4994, 0.0008], ["Ga", 0.6724, 0.8318, 0.9992], ["Ga", 0.5009, 0.0008, 0.9958], ["Ga", 0.6686, 0.3325, 0.9999], ["Ga", 0.8342, 0.6632, 0.0091], ["Ga", 0.8398, 0.1655, 0.0001], ["N", 0.1764, 0.6703, 0.0132], ["N", 0.3347, 0.0013, 0.0115], ["N", 0.1686, 0.1724, 0.0132], ["N", 0.3383, 0.5028, 0.0143], ["N", 0.5083, 0.8387, 0.0121], ["N", 0.5, 0.3301, 0.0129], ["N", 0.6684, 0.6666, 0.0147], ["N", 0.8365, 0.9979, 0.0137], ["N", 0.6691, 0.1646, 0.012], ["N", 0.8318, 0.4964, 0.0156], ["N", 0.0042, 0.8303, 0.0141], ["N", 0.9994, 0.3345, 0.0145], ["Ga", 0.1694, 0.6683, 0.0537], ["Ga", 0.3345, 0.0007, 0.0528], ["Ga", 0.1684, 0.169, 0.0538], ["Ga", 0.3333, 0.5006, 0.0543], ["Ga", 0.5008, 0.8348, 0.0531], ["Ga", 0.4994, 0.3322, 0.0536], ["Ga", 0.6645, 0.6669, 0.0554], ["Ga", 0.8331, 0.9998, 0.0542], ["Ga", 0.6663, 0.1652, 0.0531], ["Ga", 0.8327, 0.497, 0.0559], ["Ga", 0.0032, 0.8349, 0.0552], ["Ga", 1.0, 0.3327, 0.0545], ["N", 0.0, 0.5, 0.0676], ["N", 0.1667, 0.8333, 0.0676], ["N", 0.0, 0.0, 0.0676], ["N", 0.1667, 0.3333, 0.0676], ["N", 0.3333, 0.6667, 0.0676], ["N", 0.3333, 0.1667, 0.0676], ["N", 0.5, 0.5, 0.0676], ["N", 0.6667, 0.8333, 0.0676], ["N", 0.5, 0.0, 0.0676], ["N", 0.6667, 0.3333, 0.0676], ["N", 0.8333, 0.6667, 0.0676], ["N", 0.8333, 0.1667, 0.0676], ["Ga", 0.0, 0.5, 0.1085], ["Ga", 0.1667, 0.8333, 0.1085], ["Ga", 0.0, 0.0, 0.1085], ["Ga", 0.1667, 0.3333, 0.1085], ["Ga", 0.3333, 0.6667, 0.1085], ["Ga", 0.3333, 0.1667, 0.1085], ["Ga", 0.5, 0.5, 0.1085], ["Ga", 0.6667, 0.8333, 0.1085], ["Ga", 0.5, 0.0, 0.1085], ["Ga", 0.6667, 0.3333, 0.1085], ["Ga", 0.8333, 0.6667, 0.1085], ["Ga", 0.8333, 0.1667, 0.1085], ["N", 0.1667, 0.6667, 0.1219], ["N", 0.3333, 1.0, 0.1219], ["N", 0.1667, 0.1667, 0.1219], ["N", 0.3333, 0.5, 0.1219], ["N", 0.5, 0.8333, 0.1219], ["N", 0.5, 0.3333, 0.1219], ["N", 0.6667, 0.6667, 0.1219], ["N", 0.8333, 1.0, 0.1219], ["N", 0.6667, 0.1667, 0.1219], ["N", 0.8333, 0.5, 0.1219], ["N", 0.0, 0.8333, 0.1219], ["N", 1.0, 0.3333, 0.1219], ["Ga", 0.1667, 0.6667, 0.1628], ["Ga", 0.3333, 1.0, 0.1628], ["Ga", 0.1667, 0.1667, 0.1628], ["Ga", 0.3333, 0.5, 0.1628], ["Ga", 0.5, 0.8333, 0.1628], ["Ga", 0.5, 0.3333, 0.1628], ["Ga", 0.6667, 0.6667, 0.1628], ["Ga", 0.8333, 1.0, 0.1628], ["Ga", 0.6667, 0.1667, 0.1628], ["Ga", 0.8333, 0.5, 0.1628], ["Ga", 0.0, 0.8333, 0.1628], ["Ga", 1.0, 0.3333, 0.1628], ["N", 0.0, 0.5, 0.1761], ["N", 0.1667, 0.8333, 0.1761], ["N", 0.0, 0.0, 0.1761], ["N", 0.1667, 0.3333, 0.1761], ["N", 0.3333, 0.6667, 0.1761], ["N", 0.3333, 0.1667, 0.1761], ["N", 0.5, 0.5, 0.1761], ["N", 0.6667, 0.8333, 0.1761], ["N", 0.5, 0.0, 0.1761], ["N", 0.6667, 0.3333, 0.1761], ["N", 0.8333, 0.6667, 0.1761], ["N", 0.8333, 0.1667, 0.1761], ["Ga", 0.0, 0.5, 0.217], ["Ga", 0.1667, 0.8333, 0.217], ["Ga", 0.0, 0.0, 0.217], ["Ga", 0.1667, 0.3333, 0.217], ["Ga", 0.3333, 0.6667, 0.217], ["Ga", 0.3333, 0.1667, 0.217], ["Ga", 0.5, 0.5, 0.217], ["Ga", 0.6667, 0.8333, 0.217], ["Ga", 0.5, 0.0, 0.217], ["Ga", 0.6667, 0.3333, 0.217], ["Ga", 0.8333, 0.6667, 0.217], ["Ga", 0.8333, 0.1667, 0.217], ["N", 0.1667, 0.6667, 0.2304], ["N", 0.3333, 1.0, 0.2304], ["N", 0.1667, 0.1667, 0.2304], ["N", 0.3333, 0.5, 0.2304], ["N", 0.5, 0.8333, 0.2304], ["N", 0.5, 0.3333, 0.2304], ["N", 0.6667, 0.6667, 0.2304], ["N", 0.8333, 1.0, 0.2304], ["N", 0.6667, 0.1667, 0.2304], ["N", 0.8333, 0.5, 0.2304], ["N", 0.0, 0.8333, 0.2304], ["N", 1.0, 0.3333, 0.2304], ["H", 0.3333, 1.0, 0.2517], ["H", 0.1667, 0.1667, 0.2517], ["H", 0.3333, 0.5, 0.2517], ["H", 0.5, 0.8333, 0.2517], ["H", 0.6667, 0.6667, 0.2517], ["H", 0.6667, 0.1667, 0.2517], ["H", 0.8333, 0.5, 0.2517], ["H", 0.0, 0.8333, 0.2517], ["H", 1.0, 0.3333, 0.2517], ["Mg", 0.1268, 0.508, 0.6485], ["Tb", 0.666, 0.5025, 0.6511], ["Tb", 0.6723, 0.2486, 0.7602], ["O", 0.584, 0.2565, 0.6666], ["Tb", 0.8766, 0.8214, 0.9387], ["O", 0.3872, 0.1674, 0.7473], ["Tb", 0.8756, 0.6029, 0.7731], ["Tb", 0.7083, 0.6065, 0.8784], ["Tb", 0.8167, 0.0886, 0.7024], ["Tb", 0.1365, 0.405, 0.7644], ["O", 0.6632, 0.3988, 0.8679], ["O", 0.6802, 0.3578, 0.7223], ["O", 0.9716, 0.3986, 0.6221], ["O", 0.9693, 0.0135, 0.6846], ["O", 0.8332, 0.8164, 0.8527], ["O", 0.1165, 0.7714, 0.848], ["Tb", 0.2297, 0.7637, 0.7032], ["O", 0.2098, 0.3206, 0.8467], ["O", 0.5229, 0.5028, 0.9063], ["O", 0.1687, 0.825, 0.9595], ["O", 0.7251, 0.1718, 0.9106], ["O", 0.8683, 0.2873, 0.6846], ["O", 0.9759, 0.6864, 0.7287], ["O", 0.0668, 0.9877, 0.7469], ["Tb", 0.3327, 0.5293, 0.8265], ["O", 0.3409, 0.9254, 0.8076], ["Tb", 0.2949, 0.9981, 0.8485], ["O", 0.9777, 0.2088, 0.7844], ["Tb", 0.5363, 0.8328, 0.743], ["O", 0.2966, 0.1544, 0.6882], ["O", 0.2715, 0.5703, 0.8679], ["O", 0.1958, 0.3849, 0.6648], ["O", 0.157, 0.3674, 0.9626], ["Tb", 0.1603, 0.175, 0.6575], ["Tb", 0.4471, 0.4042, 0.7558], ["O", 0.3433, 0.8613, 0.743], ["Tb", 0.5133, 0.346, 0.9389], ["O", 0.1053, 0.0198, 0.8289], ["Tb", 0.4941, 0.1499, 0.7062], ["O", 0.8909, 0.9901, 0.9146], ["O", 0.1487, 0.9662, 0.8909], ["Mg", 0.508, 0.6473, 0.9391], ["O", 0.2596, 0.7971, 0.9055], ["Mg", 0.2255, 0.2146, 0.8168], ["O", 0.2987, 0.6721, 0.6273], ["O", 0.0714, 0.7643, 0.79], ["O", 0.889, 0.2631, 0.8545], ["Mg", 0.4093, 0.1016, 0.6491], ["O", 0.6931, 0.815, 0.9609], ["O", 0.032, 0.464, 0.9125], ["Mg", 0.0763, 0.7591, 0.8876], ["Mg", 0.1763, 0.7131, 0.8145], ["Mg", 0.212, 0.1429, 0.725], ["O", 0.756, 0.6988, 0.6798], ["Tb", 0.8587, 0.3401, 0.9405], ["O", 0.4767, 0.7664, 0.8318], ["Tb", 0.4801, 0.8461, 0.6531], ["O", 0.8985, 0.4015, 0.7619], ["O", 0.6299, 0.8204, 0.6233], ["O", 0.0235, 0.9846, 0.9647], ["O", 0.1511, 0.526, 0.8048], ["O", 0.4286, 0.1906, 0.903], ["Mg", 0.5345, 0.9662, 0.8151], ["O", 0.2346, 0.3238, 0.7328], ["Tb", 0.242, 0.9429, 0.7684], ["Tb", 0.9264, 0.4726, 0.7115], ["O", 0.32, 0.1744, 0.959], ["O", 0.4113, 0.7328, 0.6946], ["Tb", 0.379, 0.3251, 0.8767], ["O", 0.5205, 0.0372, 0.6248], ["Tb", 0.9003, 0.8258, 0.713], ["O", 0.5607, 0.7918, 0.9086], ["O", 0.8351, 0.7805, 0.7918], ["O", 0.4615, 0.601, 0.7422], ["Tb", 0.0838, 0.1762, 0.9414], ["O", 0.9915, 0.0395, 0.6243], ["O", 0.5202, 0.5129, 0.9635], ["O", 0.7716, 0.9058, 0.733], ["O", 0.8915, 0.6899, 0.906], ["O", 0.9868, 0.5269, 0.966], ["O", 0.8587, 0.1585, 0.9613], ["Tb", 0.9068, 0.3419, 0.8116], ["O", 0.2943, 0.1418, 0.6252], ["Tb", 0.6761, 0.2067, 0.87], ["O", 0.1558, 0.2372, 0.8986], ["Tb", 0.3153, 0.9954, 0.93], ["O", 0.8241, 0.6904, 0.6248], ["Tb", 0.747, 0.229, 0.6463], ["O", 0.6375, 0.0744, 0.7294], ["O", 0.683, 0.348, 0.9617], ["Tb", 0.8886, 0.9871, 0.7725], ["Tb", 0.6753, 0.9834, 0.934], ["O", 0.6647, 0.2039, 0.8099], ["O", 0.501, 0.004, 0.957], ["O", 0.3106, 0.3781, 0.7907], ["O", 0.3946, 0.2229, 0.8367], ["Mg", 0.9844, 0.8113, 0.8229], ["Tb", 0.4192, 0.7849, 0.8772], ["O", 0.7066, 0.0054, 0.6651], ["Tb", 0.1763, 0.6362, 0.9408], ["O", 0.6526, 0.9123, 0.7872], ["Tb", 0.8141, 0.8676, 0.6483], ["O", 0.1479, 0.5281, 0.7261], ["Tb", 0.0078, 0.0222, 0.8731], ["O", 0.5558, 0.5492, 0.8379], ["O", 0.0725, 0.6, 0.6767], ["O", 0.6369, 0.4334, 0.7767], ["O", 0.3667, 0.672, 0.9608], ["O", 0.4991, 0.0018, 0.8584], ["O", 0.376, 0.9513, 0.6766], ["Tb", 0.6716, 0.7651, 0.8202], ["O", 0.8511, 0.508, 0.8159], ["Tb", 0.0876, 0.3761, 0.8778], ["Tb", 0.6152, 0.3841, 0.8213], ["Tb", 0.3027, 0.5039, 0.7032], ["O", 0.71, 0.3768, 0.6213], ["O", 0.5012, 0.4858, 0.6267]]}, "definitions": "The barrier for holes is the channel's valence edge less the insulator's, and that for electrons is the insulator's conduction edge less the channel's. By our own rule, the glass's valence edge passes over one filled level for every 20 anions, which in oxides usually puts it 0.2 to 0.7 eV under the highest, and with nitrogen can put it further. Its conduction edge passes over up to as many empty levels that are spread over fewer than ten atoms.", "run_times": ["r²SCAN and HSE06 on the channel's crystal in our DFT code (4 atoms): 11 s on 16 vCPUs (Intel Xeon).", "melt, quench and vibrations of the glass with PET-MAD, 6 runs (96 atoms): 1,300 to 1,656 s each on 4 vCPUs (AMD EPYC).", "r²SCAN relaxation of the glass in our DFT code, 6 runs (96 atoms): 92 to 637 s each on 16 vCPUs (AMD EPYC, Intel Xeon).", "levels of the glass in our DFT code, once with HSE06 and twice with dielectric-dependent PBE0, 6 runs (96 atoms): 209 to 349 s each on 16 vCPUs (AMD EPYC, Intel Xeon).", "melt and quench of the insulator on the channel with PET-MAD, 10 runs (285 atoms): 995 to 2,160 s each on 16 vCPUs (AMD EPYC, Intel Xeon).", "r²SCAN relaxation of the stack in our DFT code, 10 runs (375 atoms): 331 to 1,245 s each on 16 vCPUs (AMD EPYC, Intel Xeon)."]}